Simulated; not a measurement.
{"formula": "Sc2Ni3Al5", "space_group": "Cmc2_1", "property": "optical response and colour of a metal", "method": {"name": "r²SCAN", "program": "dft", "known_error": "In our tests on 21 metals, its reflectance near 633 nm missed the measured one by 4 percentage points in the median, but by 19 to 28 in copper, TiN and AuAl₂, and in an earlier test by 38 in VN."}, "notes": ["The spectrum is that of independent particles, without local fields or spin–orbit coupling. The free electrons' damping isn't calculated, but taken as 0.1 eV. The transitions between bands are smeared by 0.1 eV, and their lifetimes, which would smooth peaks and dips, are left out.", "A reflectance is a flat surface's at normal incidence, and the colour is that of its mirror reflection in daylight. They and ε are means over polarisations. The film is free-standing and has that mean ε, and the sunlight is AM1.5G. The sphere is far smaller than the wavelength, and a value for a range is a mean over photon energy. The dip is the lowest clear local minimum from 390 to 750 nm, and its place is only rough.", "The lowest plasmon is taken as the first energy at which ε₁ rises through zero with an ε₂ under 2, or under 5 if that zero is sharp. The strongest peak of energy loss can lie far higher. Over 8 eV ε₁ often grazes zero, so the plasmon can be many eV wide, and another zero could have counted. Its energy hasn't been tested against measurement."], "structure": {"cell": {"a": 4.038, "b": 23.881, "c": 6.26}, "sites": [["Sc", "4a", 0, 0.0207, 0], ["Sc", "4a", 0, 0.3259, 0.0595], ["Ni", "4a", 0, 0.1089, 0.7536], ["Ni", "4a", 0, 0.2736, 0.5733], ["Ni", "4a", 0, 0.4541, 0.7807], ["Al", "4a", 0, 0.0972, 0.3662], ["Al", "4a", 0, 0.2074, 0.8635], ["Al", "4a", 0, 0.2126, 0.2746], ["Al", "4a", 0, 0.3734, 0.5267], ["Al", "4a", 0, 0.4453, 0.1731]], "relaxed_in": "r²SCAN", "starting_structure": "a calculated one from the Alexandria database"}, "values": {"unscreened_plasma_energy_of_free_electrons_eV": 3.62, "least_unscreened_plasma_energy_over_polarisations_eV": 1.96, "polarisation_of_plasmon_and_onset": "along a", "lowest_plasmon_eV": 16.27, "interband_onset_eV": null, "reflectance_percent": {"450 nm": 51, "550 nm": 54, "633 nm": 53, "650 nm": 53}, "permittivity_at_633_nm": {"ε1": -0.57, "ε2": 20}, "dip_in_reflectance": {"wavelength_nm": 400, "reflectance_percent": 46}, "interband_ε2": {"0.5 eV": 88, "0.75 eV": 52, "1 eV": 36, "1.25 eV": 24, "1.5 eV": 22, "2 eV": 20, "3 eV": 12, "5 eV": 8.6}, "plasmonic_quality_−ε1/ε2_at_633_nm": 0.03, "colour_CIELAB": {"L*": 79, "a*": -2, "b*": 3, "C*": 3}, "sunlight_absorbed_by_an_opaque_piece_percent": 40, "daylight_through_a_10_nm_film_percent": 24, "width_of_hyperbolic_range_eV": 0.0, "absorption_of_a_small_sphere_in_water_um2_per_um3": {"400 to 700 nm": 17, "700 to 1350 nm": 5.9}, "mean_interband_ε2_from_800_to_2500_nm": 40}, "ground_state": {"method": "r²SCAN", "program": "dft", "energy_above_hull_meV_per_atom": 73, "magnetic_order": "none"}, "notes_on_the_results": {"notes": ["The free electrons' plasma energy is 3.62 eV (5.0 along a, 2.0 along b and 3.2 along c). The plasmon is given for light polarised along a, where the crystal conducts best. That polarisation's ε₁ first rises through zero at 1.85 eV, but with an ε₂ of 13 that is too damped to count as a plasmon. The lowest zero that is sharp, or has little loss, is the plasmon at 16.27 eV.", "For light polarised along a, the ε₂ of the transitions between bands is already over 1 at 0.3 eV, the lowest energy that is looked at, so no onset is given. A clear window, in which it stays under 1 just above the plasmon, is looked for only where the plasmon lies under 5 eV.", "At 633 nm, by axis, ε is 2.2 + 13i along a, −0.44 + 22i along b and −3.5 + 23i along c. Depending on the polarisation, it reflects 44% along a, 56% along b and 59% along c, a contrast of 15 points.", "The absorption of a small sphere of it in water has no strong, clear peak between 0.5 and 5 eV, but rises to 63 μm² per μm³ by 5 eV. The sphere's plasmon needs ε₁ near −3.5 and a small ε₂.", "From 2.81 eV to 3.86 eV, ε₁ is negative for one polarisation and positive for another, and that is the widest of several such stretches. But to count as hyperbolic it has to be larger in size than ε₂ in both, and no such range is 0.05 eV wide. Within that stretch it comes nearest at 3.02 eV, where ε is 2.3 + 11i along a, −2.3 + 11i along b and −2.7 + 13i along c."]}, "run_times": {"this_property": ["r²SCAN single point with independent-particle optics (20 atoms, 288 k-points, 238 bands, k·p interpolation between the k-points): 4.2 min on 16 vCPUs (Intel Xeon)."]}}